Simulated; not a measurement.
{"material": "WTeS on WTeSe", "family": "stacked monolayers of transition-metal dichalcogenides", "design": {"first": "WTeSe", "second": "WTeS"}, "what": "The band offsets of one monolayer on another. The barrier for an electron is the second sheet's conduction edge less the first's, and for a hole the first's valence edge less the second's. Where a sheet's two faces are of different elements, the one named last faces the other sheet. A polar sheet's free structure may be given either way up. No sheet's stability was tested. Structures are Cartesian, in Å.", "method": "Each free sheet is relaxed in r²SCAN+rVV10 within its structure type, after a rough relaxation in PBEsol. Its band edges against the vacuum are HSE06's, with r²SCAN's shift by spin–orbit coupling. A slightly strained common cell, relaxed in r²SCAN+rVV10, adds the dipole that joining makes. It stands for a twisted or incommensurate stack, on which the spacing and binding depend. The sheets' mixing of states and screening of each other are left out, as are excitons, and an alloy is one ordered cell. All is in VASP, without spin polarisation.", "check_against_measurements": {"summary": "Five measured barriers for electrons, all between dichalcogenides of Mo, W or Pt, were missed by 0.07 eV on average, and the difference between two that share a sheet by 0.13 eV, against 0.29 for predicting no change. Three are differences of excitons' energies that neglect their binding, so are probably too small (Baranowski 2017, Catanzaro 2023, Zhao 2024), one is converted from a valence offset (Li 2021, with Goryca 2019's gaps), and the only one from tunnelling spectra was missed by 0.26 eV (Zhang 2025). No polar sheet, no sheet of Zr, Hf or Pd, and no gap or binding energy was checked.", "properties": {"barrier for electrons": {"bar": "missed, with only five measured junctions and four independent changes, where it asks for six of each (their error in a change was 0.13 eV, against 0.29 for predicting none)", "least_change_taken_as_resolved": "0.3 eV"}}, "failed": {"barrier for holes": "an error in a change of 1.12 eV, against a bar of 0.35 and 1.07 for predicting no change, mostly through three doubtful measurements among nine"}}, "first": {"name": "WTeSe", "formula": "WTeSe", "structure_type": "trigonal prisms, like MoS₂", "edges_against_the_facing_vacuum_eV": {"r2SCAN": {"valence": -5.487, "conduction": -4.011}, "HSE06": {"valence": -5.675, "conduction": -3.876}, "HSE06_with_spin_orbit_shift": {"valence": -5.42, "conduction": -3.926}}, "edges_in_this_cell's_zone": ["K", "K"], "gap_eV": 1.493, "least_direct_gap_eV": 1.493, "vacuum_rise_from_far_to_facing_side_eV": 0.772, "before_relaxing": {"symbols": ["Se", "W", "Te"], "cell": [[3.3667, 0.0, 0.0], [-1.68335, 2.915648, 0.0], [0.0, 0.0, 17.626594]], "positions": [[-0.0, 1.943765, 7.0], [0.0, 0.0, 8.681272], [-0.0, 1.943765, 10.626594]]}, "relaxed": {"symbols": ["Se", "W", "Te"], "cell": [[3.420132, 0.0, 0.0], [-1.710066, 2.961921, 0.0], [0.0, 0.0, 17.471381]], "positions": [[-0.0, 1.974614, 7.0], [-0.0, 0.0, 8.614194], [-0.0, 1.974614, 10.471381]]}}, "second": {"name": "WTeS", "formula": "WTeS", "structure_type": "trigonal prisms, like MoS₂", "edges_against_the_facing_vacuum_eV": {"r2SCAN": {"valence": -5.868, "conduction": -4.512}, "HSE06": {"valence": -6.12, "conduction": -4.383}, "HSE06_with_spin_orbit_shift": {"valence": -6.078, "conduction": -4.428}}, "edges_in_this_cell's_zone": ["0.06 Å⁻¹ from Γ", "K"], "gap_eV": 1.649, "least_direct_gap_eV": 1.746, "vacuum_rise_from_far_to_facing_side_eV": 1.481, "before_relaxing": {"symbols": ["S", "W", "Te"], "cell": [[3.1702, 0.0, 0.0], [-1.5851, 2.745474, 0.0], [0.0, 0.0, 17.635568]], "positions": [[0.0, 1.830316, 7.0], [0.0, 0.0, 8.583144], [0.0, 1.830316, 10.635568]]}, "relaxed": {"symbols": ["S", "W", "Te"], "cell": [[3.349885, 0.0, 0.0], [-1.674943, 2.901086, 0.0], [0.0, 0.0, 17.371237]], "positions": [[-0.0, 1.934057, 7.0], [-0.0, 0.0, 8.476005], [-0.0, 1.934057, 10.371237]]}}, "alignment": "type II, with electrons in WTeS and holes in WTeSe, 1.05 eV apart", "barriers_from_first_into_second_eV": {"electron": -0.445, "hole": 0.601}, "stack": {"principal_strains": [[-0.0102, -0.0102], [0.0105, 0.0105]], "spacing_A": 3.433, "rigid_binding_meV_per_A2": 17.77, "rise_of_second_sheet_by_the_dipole_eV": 0.057, "before_relaxing": {"symbols": ["Se", "W", "Te", "Se", "W", "Te", "Se", "W", "Te", "Se", "W", "Te", "Se", "W", "Te", "Se", "W", "Te", "Se", "W", "Te", "S", "W", "Te", "S", "W", "Te", "S", "W", "Te", "S", "W", "Te", "S", "W", "Te", "S", "W", "Te", "S", "W", "Te"], "cell": [[8.956372, 0.0, 0.0], [-4.478186, 7.756447, 0.0], [0.0, 0.0, 24.181618]], "positions": [[3.838445, 0.738709, 10.471381], [5.757668, 1.108064, 8.857187], [3.838445, 0.738709, 7.0], [3.198705, 4.062901, 10.471381], [5.117927, 4.432255, 8.857187], [3.198705, 4.062901, 7.0], [0.639741, 1.846773, 10.471381], [2.558964, 2.216128, 8.857187], [0.639741, 1.846773, 7.0], [2.558964, 7.387092, 10.471381], [0.0, 0.0, 8.857187], [2.558964, 7.387092, 7.0], [0.0, 5.170965, 10.471381], [1.919223, 5.540319, 8.857187], [0.0, 5.170965, 7.0], [6.397409, 2.954837, 10.471381], [-0.639741, 3.324192, 8.857187], [6.397409, 2.954837, 7.0], [-3.198704, 6.279029, 10.471381], [-1.279481, 6.648383, 8.857187], [-3.198704, 6.279029, 7.0], [5.427927, 0.90871, 13.810381], [6.707409, 2.386128, 15.286386], [5.427927, 0.90871, 17.181618], [2.868964, 3.124837, 13.810381], [4.148446, 4.602255, 15.286386], [2.868964, 3.124837, 17.181618], [-2.248963, 7.557093, 13.810381], [3.508705, 1.278064, 15.286386], [-2.248963, 7.557093, 17.181618], [0.31, 5.340965, 13.810381], [1.589482, 6.818383, 15.286386], [0.31, 5.340965, 17.181618], [-0.329741, 2.016774, 13.810381], [0.949741, 3.494192, 15.286386], [-0.329741, 2.016774, 17.181618], [3.508705, 6.449029, 13.810381], [0.31, 0.17, 15.286386], [3.508705, 6.449029, 17.181618], [6.067668, 4.232901, 13.810381], [-1.609222, 5.710319, 15.286386], [6.067668, 4.232901, 17.181618]]}, "relaxed": {"symbols": ["Se", "W", "Te", "Se", "W", "Te", "Se", "W", "Te", "Se", "W", "Te", "Se", "W", "Te", "Se", "W", "Te", "Se", "W", "Te", "S", "W", "Te", "S", "W", "Te", "S", "W", "Te", "S", "W", "Te", "S", "W", "Te", "S", "W", "Te", "S", "W", "Te"], "cell": [[8.956372, 0.0, 0.0], [-4.478186, 7.756447, 0.0], [0.0, 0.0, 24.277166]], "positions": [[3.838305, 0.739415, 10.502039], [5.758082, 1.107815, 8.871572], [3.838461, 0.738727, 7.000521], [3.199922, 4.066143, 10.497723], [5.118327, 4.433053, 8.87232], [3.198517, 4.062794, 7.00036], [0.644053, 1.846686, 10.498072], [2.559229, 2.215797, 8.871693], [0.639521, 1.846399, 7.000265], [2.556111, 7.389693, 10.501109], [-0.000161, -0.000427, 8.873842], [2.559324, 7.38702, 7.000404], [-0.0024, 5.169667, 10.491716], [1.919764, 5.541908, 8.871559], [-5.8e-05, 5.170936, 7.0], [6.397648, 2.951429, 10.500781], [-0.639437, 3.32194, 8.871118], [6.397302, 2.955067, 7.000428], [-3.199608, 6.277253, 10.502578], [-1.281724, 6.649088, 8.872001], [-3.199027, 6.279362, 7.000643], [5.429946, 0.909845, 13.927847], [6.706585, 2.386812, 15.396326], [5.427796, 0.908598, 17.276342], [2.867741, 3.120514, 13.933695], [4.148443, 4.602329, 15.395712], [2.868604, 3.124931, 17.276555], [-2.246602, 7.557973, 13.928338], [3.509453, 1.277008, 15.396103], [-2.249012, 7.556716, 17.275828], [0.312596, 5.342356, 13.940731], [1.590564, 6.819476, 15.396326], [0.309847, 5.340826, 17.277166], [-0.33457, 2.017722, 13.93264], [0.949355, 3.493543, 15.396151], [-0.329495, 2.016879, 17.276388], [3.510218, 6.446659, 13.930253], [0.310463, 0.170134, 15.39395], [3.508902, 6.449357, 17.276058], [6.066434, 4.235112, 13.930196], [-1.609616, 5.710189, 15.395616], [6.067561, 4.233168, 17.276186]]}}, "run_times": ["r²SCAN+rVV10 relaxation of a free sheet in VASP, on 9×9 k-points (3 atoms): 325 s on 16 vCPUs (Intel Xeon).", "r²SCAN and HSE06 bands of a free sheet in VASP, on 18×18 k-points, 2 runs (3 atoms): 241 to 421 s each on 16 vCPUs (AMD EPYC, Intel Xeon).", "r²SCAN bands of a free sheet with spin–orbit coupling in VASP, on 36×36 k-points, 2 runs (3 atoms): 333 to 406 s each on 16 vCPUs (AMD EPYC, Intel Xeon).", "r²SCAN+rVV10 relaxation of a free sheet in VASP, on 10×10 k-points (3 atoms): 247 s on 16 vCPUs (Intel Xeon).", "r²SCAN+rVV10 search for the stack's spacing in VASP, on 3×3 k-points (42 atoms): 1,776 s on 16 vCPUs (Intel Xeon).", "r²SCAN+rVV10 relaxation of the stack in VASP, on 3×3 k-points (42 atoms): 1,680 s on 16 vCPUs (Intel Xeon).", "r²SCAN+rVV10 energy and dipole of the stack in VASP, on 3×3 k-points (42 atoms): 719 s on 16 vCPUs (AMD EPYC).", "r²SCAN+rVV10 energy and dipole of the stack's lower sheet in VASP, on 3×3 k-points (21 atoms): 549 s on 16 vCPUs (Intel Xeon).", "r²SCAN+rVV10 energy and dipole of the stack's upper sheet in VASP, on 3×3 k-points (21 atoms): 552 s on 16 vCPUs (Intel Xeon)."]}